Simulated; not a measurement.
{"formula": "GaZr6N4", "space_group": "Cmcm", "property": "optical response and colour of a metal", "method": {"name": "r²SCAN", "program": "dft", "known_error": "In our tests on 21 metals, its reflectance near 633 nm missed the measured one by 4 percentage points in the median, but by 19 to 28 in copper, TiN and AuAl₂, and in an earlier test by 38 in VN."}, "notes": ["The spectrum is that of independent particles, without local fields or spin–orbit coupling. The free electrons' damping isn't calculated, but taken as 0.1 eV. The transitions between bands are smeared by 0.1 eV, and their lifetimes, which would smooth peaks and dips, are left out.", "A reflectance is a flat surface's at normal incidence, and the colour is that of its mirror reflection in daylight. They and ε are means over polarisations. The film is free-standing and has that mean ε, and the sunlight is AM1.5G. The sphere is far smaller than the wavelength, and a value for a range is a mean over photon energy.", "The lowest plasmon is taken as the first energy at which ε₁ rises through zero with an ε₂ under 2, or under 5 if that zero is sharp. The strongest peak of energy loss can lie far higher. Over 8 eV ε₁ often grazes zero, so the plasmon can be many eV wide, and another zero could have counted. Its energy hasn't been tested against measurement."], "values": {"unscreened_plasma_energy_of_free_electrons_eV": 3.55, "least_unscreened_plasma_energy_over_polarisations_eV": 2.67, "polarisation_of_plasmon_and_onset": "along a", "lowest_plasmon_eV": 15.75, "interband_onset_eV": null, "reflectance_percent": {"450 nm": 52, "550 nm": 51, "633 nm": 57, "650 nm": 58}, "permittivity_at_633_nm": {"ε1": -4.5, "ε2": 17}, "interband_ε2": {"0.5 eV": 64, "0.75 eV": 46, "1 eV": 37, "1.25 eV": 30, "1.5 eV": 27, "2 eV": 16, "3 eV": 11, "5 eV": 7.1}, "plasmonic_quality_−ε1/ε2_at_633_nm": 0.26, "colour_CIELAB": {"L*": 77, "a*": 4, "b*": 1, "C*": 4}, "sunlight_absorbed_by_an_opaque_piece_percent": 41, "daylight_through_a_10_nm_film_percent": 29, "width_of_hyperbolic_range_eV": 0.0, "absorption_of_a_small_sphere_in_water_um2_per_um3": {"400 to 700 nm": 19, "700 to 1350 nm": 5.1}, "mean_interband_ε2_from_800_to_2500_nm": 39}, "structure": {"cell": {"a": 3.341, "b": 10.996, "c": 17.148}, "sites": [["Ga", "4c", 0, 0.1609, 0.25], ["Zr", "4a", 0, 0, 0], ["Zr", "4c", 0, 0.8541, 0.25], ["Zr", "8f", 0, 0.2767, 0.0809], ["Zr", "8f", 0, 0.4625, 0.6491], ["N", "8f", 0, 0.0933, 0.6201], ["N", "8f", 0, 0.3613, 0.538]], "relaxed_in": "r²SCAN", "starting_structure": "a calculated one from the Alexandria database"}, "ground_state": {"method": "r²SCAN", "program": "dft", "energy_above_hull_meV_per_atom": 46, "magnetic_order": "none"}, "notes_on_the_results": {"notes": ["The free electrons' plasma energy is 3.55 eV (4.2 along a, 2.7 along b and 3.6 along c). The plasmon is given for light polarised along a, where the crystal conducts best. That polarisation's ε₁ first rises through zero at 3.86 eV, but with an ε₂ of 5.4 that is too damped to count as a plasmon. The lowest zero that is sharp, or has little loss, is the plasmon at 15.75 eV.", "For light polarised along a, the ε₂ of the transitions between bands is already over 1 at 0.3 eV, the lowest energy that is looked at, so no onset is given. A clear window, in which it stays under 1 just above the plasmon, is looked for only where the plasmon lies under 5 eV.", "Between 0.5 and 5 eV, a small sphere of it in water absorbs with its most prominent peak at 3.72 eV, where its cross-section for each volume is 52 μm² per μm³ and ε is −1.0 + 5.7i for the polarisation that absorbs most. The sphere's plasmon needs ε₁ near −3.5 and a small ε₂.", "From 3.37 eV to 3.90 eV, ε₁ is negative for one polarisation and positive for another, and that is the widest of several such stretches. But to count as hyperbolic it has to be larger in size than ε₂ in both, and no such range is 0.05 eV wide. Within that stretch it comes nearest at 3.74 eV, where ε is −0.87 + 5.6i along a, 1.1 + 6.9i along b and −0.86 + 6.0i along c."]}, "run_times": {"this_property": ["r²SCAN single point with independent-particle optics (22 atoms, 216 k-points, 157 empty bands): 2.0 h on 16 vCPUs (AMD EPYC)."]}}